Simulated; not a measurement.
{"formula": "BiGaTeO6", "space_group": "P-31c", "property": "spin–orbit splittings at the band edges", "method": {"name": "r²SCAN with spin–orbit coupling", "program": "dft", "known_error": "In our tests on 11 semiconductors with no atom heavier than tellurium, r²SCAN's split-off energies were typically 5% under the measured ones (in Carrier and Wei, arXiv:cond-mat/0403409), while its gaps are usually too narrow, and its spin splittings have had only one test against measurement (Sakano et al., arXiv:1205.3005)."}, "notes": ["The bands, and so the gap, were made self-consistent with spin–orbit coupling, with no atom moved.", "The crystal has an inversion, which with time reversal keeps every level twofold, so no band's spins are split.", "Coordinates of k are in the reciprocal axes of the conventional cell.", "The remaining notes are on the crystal's structure and ground state.", "With spin–orbit coupling a gap in r²SCAN is usually too narrow, so it needn't be nearer the real one than the gap without."], "values": {"r²SCAN_gap_without_the_coupling_eV": 2.78, "r²SCAN_gap_with_the_coupling_eV": 2.38, "valence_top_at": "near k = (0.33, 0.33, 0.31)", "conduction_bottom_at": "Γ", "valence_spin_splitting_meV": 0, "valence_spin_splitting_coefficient_α_eV_Å": 0, "conduction_spin_splitting_meV": 0, "conduction_spin_splitting_coefficient_α_eV_Å": 0}, "measured": ["Measured on BiGaTeO6 (P312): band gap 3.49 eV (298 K, UV-vis diffuse reflectance)."], "structure": {"cell": {"a": 5.164, "c": 10.015}, "sites": [["Bi", "2b", 0, 0, 0], ["Ga", "2c", "1/3", "2/3", 0.25], ["Te", "2d", "2/3", "1/3", 0.25], ["O", "12i", 0.0075, 0.3743, 0.6427]], "relaxed_in": "r²SCAN", "starting_structure": "a calculated one from the Alexandria database"}, "ground_state": {"method": "r²SCAN", "program": "dft", "energy_above_hull_meV_per_atom": 0, "magnetic_order": "none"}, "notes_on_the_results": {"notes": ["Without the coupling, neither edge is a threefold level that lies clear of the other bands, so no split-off energy is given.", "The remaining notes are on the crystal's structure and ground state.", "Without spin–orbit coupling, a wide gap in r²SCAN of an oxide of Bi is typically within about 10% of the measured edge of absorption."]}, "run_times": {"this_property": ["r²SCAN+SOC single point with band energies (18 atoms, 48 k-points, with a search for the band edges over many further k-points): 16 s on 16 vCPUs (AMD EPYC)."]}}